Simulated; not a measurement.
{"formula": "Ga2O3", "crystal": "β-Ga2O3", "space_group": "C2/m", "property": "how much a point defect lowers the lattice thermal conductivity", "of": {"defect": "P between the atoms", "charge": 5, "unpaired_electrons": 0, "masses_amu": {"P": 31.0}, "1e20_per_cm3_as_percent_of_the_atoms": 0.11}, "series": ["Defects between the atoms in β-Ga2O3, at a charge of +5, as scatterers of heat", "P between the atoms in β-Ga2O3, at each charge, as a scatterer of heat", "P between the atoms in different crystals, at a charge of +5, as a scatterer of heat"], "method": {"programs": "VASP 6.6.1 for the forces, phono3py 4.13 for three-phonon scattering and the Boltzmann equation, FourPhonon 1.3 for four-phonon scattering, and our own scripts for the sum over the three lowest branches, isotope scattering (by Tamura's formula), relaxations, force constants and T-matrix", "steps": ["The defect's spin and starting structure were taken from a separate search of ours in VASP, among several structures. By that search's energies in r²SCAN, set against HSE06's band edges, this is its stable charge for Fermi levels from 0 to 2.31 eV above the valence-band top, in a gap of 4.2 eV.", "It was relaxed in r²SCAN in supercells of 90 and 160 sites, and from r²SCAN's structure in HSE06 and in PBEsol in 90, each at that method's own lattice constants, in a uniform background charge. Its distances and stretching constants are given for the large supercell in r²SCAN, and for the small one in the other two.", "In each of those, force constants were calculated for the guest and its first neighbours, and for any far-moved or spin-bearing atoms and their neighbours, by moves of ±0.02 Å, with symmetry used for equivalent atoms. In r²SCAN's small supercell that was done for the nearest 23 atoms, out to about the second neighbours, and every method takes the outer ones' part from there. In r²SCAN's large supercell it was also done for 8 atoms at the ends of the bonds beyond those that the strain weakens most, and every method takes their part from there. HSE06 and PBEsol take the change from the small supercell to the large one from r²SCAN. Further out, to about 9 Å, the change in the force constants comes from the defect's strain and the pure crystal's third-order constants.", "Each phonon's rate of scattering is the T-matrix's, which holds to all orders for one defect in an endless crystal (after Mingo and others, 2010). It's averaged over the defect's orientations, multiplied by the concentration, and added to the phonon's other rates. A rate that is given for a frequency is a weighted mean over the phonons within about 12% of it, each scaled to it as the fourth power (or within about 20% and as the square, for the pure crystal's). So near a sharp resonance it can be far from the rate at that very frequency. Mass and bonds interfere, so their separate parts don't add up to the whole. A resonance here is a frequency at which one scattering channel's phase shift rises through an odd multiple of π/2, where that channel scatters as strongly as it can. It may be sharp or very broad, and is counted only if the shift goes on by at least 0.1π before it falls back. The shifts are found with the crystal's spectrum smoothed over about 0.2% of its highest frequency, so a resonance that needs a sharper feature of that spectrum, such as a flat band's edge, isn't counted. In 200 tests on coarser grids of frequencies and wavevectors, 96% gave the same result within 3%. In the others the lowest resonance moved by up to 60%, or was found on only one grid.", "The pure crystal was relaxed in each method, at 0 K and with no thermal expansion. HSE06's was relaxed in r²SCAN with the hybrid's change in the forces and stress added, as found in a supercell of 90 atoms.", "Its harmonic force constants come from moving each atom by ±0.02 Å, in r²SCAN in a supercell of 160 atoms. HSE06's and PBEsol's are those, plus the method's own difference from r²SCAN in 90 atoms. Each supercell has one k-point, away from Γ, and a cutoff of 420 eV. The dipoles' long-range part has VASP's Born charges in PBEsol, and the electronic permittivity in r²SCAN from our DFT code. It's multiplied by 1.05 in HSE06 and 0.91 in PBEsol, as fitted to their distant force constants.", "Its third- and fourth-order constants were fitted to the forces in small, randomly shaken supercells, in r²SCAN and in PBEsol. HSE06 has no fit of its own. It takes r²SCAN's, with the third order multiplied by 0.99, the ratio of the two methods' cubic forces in one shaken supercell.", "The conductivity is the lattice's alone, with three-phonon, four-phonon and natural isotope scattering, and is a mean over directions unless one is named. Relaxation times were summed over a mesh of 2,990 wavevectors, except in the three lowest branches, which our own script summed over 6,000 distinct ones that crowd towards Γ. There the three- and four-phonon rates are interpolated, with the three-phonon ones near Γ calculated on meshes two and four times as fine. For longer waves than were calculated, both are taken to fall as the square of the frequency. What the full solution of the Boltzmann equation adds to the relaxation times' result was taken from a mesh of 126 wavevectors, and the tunnelling between branches was added."], "known_error": "This method missed our pass mark against measurements at 300 K. For 11 impurities that give few free carriers, r²SCAN's added thermal resistivity is typically off by a factor of 1.6, either way, where the mark was 1.5. The worst three are off by 2.5 to 3, and the conductivity itself typically by 22%. Of 21 pairs of their samples that differ clearly, 15 are in the right order. A twelfth impurity gave no result. No oxide or interstitial is in that check. It's much worse for dopants that give free carriers. For five in Si, 3C-SiC and GaN, the measured added resistivity is typically four times r²SCAN's, and can be far more, probably because the carriers' own scattering is left out. So these values aren't those of a crystal with that many free carriers. The change in the force constants is cut off beyond the nearest atoms, in every method alike. Against r²SCAN's own forces for a frozen sound wave, on ten dopants, that put the bonds' part of the scattering off by about 10% in the middle of the acoustic band, and by a typical factor of 1.5 (2.7 at worst) at the lowest frequencies tested, either way. Against published calculations of 12 defects, r²SCAN's added resistivity is within 40% for nine. For three shallow dopants it's about two to four times smaller than theirs, which we haven't explained."}, "results": {"r²SCAN": {"mean_conductivity_at_300_K_without_free_carriers_W_per_m_K": {"pure": 19.0, "1e17 per cm³": 19.0, "1e18 per cm³": 18.4, "1e19 per cm³": 15.7, "1e20 per cm³": 8.37, "1e21 per cm³": 2.96}, "defects_per_cm3_that_lower_it_by": {"a tenth": 4.4e+18, "half": 7.2e+19}, "with_1e20_defects_per_cm3": {"fall_at_300_K_percent": 56, "added_thermal_resistivity_at_300_K_m_K_per_kW": 67, "conductivity_at_300_K_with_part_of_the_scattering_W_per_m_K": {"the change of the bonds alone, as if the guest had no mass": 8.4}, "other_conductivities_W_per_m_K": {"along a, at 300 K": {"pure": 14.1, "with_defects": 6.69}, "along b, at 300 K": {"pure": 24.5, "with_defects": 10.3}, "across a and b, at 300 K": {"pure": 18.6, "with_defects": 8.12}, "at 200 K": {"pure": 32.5, "with_defects": 10.5}, "at 400 K": {"pure": 13.6, "with_defects": 7.07}, "at 600 K": {"pure": 8.71, "with_defects": 5.47}, "with boundaries that limit free paths to 20 nm, at 300 K": {"pure": 6.17, "with_defects": 3.93}, "with boundaries that limit free paths to 100 nm, at 300 K": {"pure": 10.2, "with_defects": 5.21}, "with boundaries that limit free paths to 1000 nm, at 300 K": {"pure": 15.0, "with_defects": 6.42}}, "below_which_half_of_the_heat_is_carried_by_relaxation_times_at_300_K": {"frequency_THz": {"pure": 2.3}, "free_path_nm": {"pure": 79}}, "mean_scattering_rates_of_phonons_at_300_K_per_ns": {"1 THz": {"by_the_defects": 500, "by_their_bonds_alone": 530, "in_the_pure_crystal": 16}, "1.5 THz": {"by_the_defects": 110, "by_their_bonds_alone": 120, "in_the_pure_crystal": 36}, "2 THz": {"by_the_defects": 150, "by_their_bonds_alone": 140, "in_the_pure_crystal": 63}, "3 THz": {"by_the_defects": 340, "by_their_bonds_alone": 340, "in_the_pure_crystal": 130}, "4 THz": {"by_the_defects": 260, "by_their_bonds_alone": 260, "in_the_pure_crystal": 210}, "6 THz": {"by_the_defects": 250, "by_their_bonds_alone": 260, "in_the_pure_crystal": 320}}}, "lowest_resonance": {"frequency_THz": 0.87}, "the_guest's_neighbours": [{"to": "1 O", "distance_Å": 1.52, "stretching_constant_eV_per_Å2": 33.0}, {"to": "2 O", "distance_Å": 1.55, "stretching_constant_eV_per_Å2": 27.9}, {"to": "1 O", "distance_Å": 1.56, "stretching_constant_eV_per_Å2": 26.5}], "principal_stiffnesses_against_moving_that_atom_alone_eV_per_Å2": {"P": [55.6, 58.2, 64.8]}}, "HSE06": {"mean_conductivity_at_300_K_without_free_carriers_W_per_m_K": {"pure": 16.4, "1e17 per cm³": 16.2, "1e18 per cm³": 15.6, "1e19 per cm³": 13.2, "1e20 per cm³": 6.99, "1e21 per cm³": 2.24}, "defects_per_cm3_that_lower_it_by": {"a tenth": 3.2e+18, "half": 6.7e+19}, "with_1e20_defects_per_cm3": {"fall_at_300_K_percent": 57, "added_thermal_resistivity_at_300_K_m_K_per_kW": 82, "conductivity_at_300_K_with_part_of_the_scattering_W_per_m_K": {"the change of the bonds alone, as if the guest had no mass": 7.01}, "other_conductivities_W_per_m_K": {"along a, at 300 K": {"pure": 12.1, "with_defects": 5.4}, "along b, at 300 K": {"pure": 20.9, "with_defects": 8.93}, "across a and b, at 300 K": {"pure": 16.3, "with_defects": 6.65}, "at 200 K": {"pure": 27.7, "with_defects": 8.44}, "at 400 K": {"pure": 11.8, "with_defects": 6.0}, "at 600 K": {"pure": 7.61, "with_defects": 4.72}, "with boundaries that limit free paths to 20 nm, at 300 K": {"pure": 5.65, "with_defects": 3.75}, "with boundaries that limit free paths to 100 nm, at 300 K": {"pure": 9.04, "with_defects": 4.94}, "with boundaries that limit free paths to 1000 nm, at 300 K": {"pure": 13.1, "with_defects": 6.06}}, "below_which_half_of_the_heat_is_carried_by_relaxation_times_at_300_K": {"frequency_THz": {"pure": 2.2}, "free_path_nm": {"pure": 74}}, "mean_scattering_rates_of_phonons_at_300_K_per_ns": {"1 THz": {"by_the_defects": 88, "by_their_bonds_alone": 91, "in_the_pure_crystal": 21}, "1.5 THz": {"by_the_defects": 74, "by_their_bonds_alone": 75, "in_the_pure_crystal": 47}, "2 THz": {"by_the_defects": 210, "by_their_bonds_alone": 190, "in_the_pure_crystal": 82}, "3 THz": {"by_the_defects": 320, "by_their_bonds_alone": 330, "in_the_pure_crystal": 160}, "4 THz": {"by_the_defects": 270, "by_their_bonds_alone": 270, "in_the_pure_crystal": 280}, "6 THz": {"by_the_defects": 260, "by_their_bonds_alone": 260, "in_the_pure_crystal": 380}}}, "lowest_resonance": {"frequency_THz": 0.32}, "the_guest's_neighbours": [{"to": "1 O", "distance_Å": 1.53, "stretching_constant_eV_per_Å2": 33.1}, {"to": "3 O", "distance_Å": 1.55, "stretching_constant_eV_per_Å2": 29.0}], "principal_stiffnesses_against_moving_that_atom_alone_eV_per_Å2": {"P": [58.6, 61.2, 67.4]}}, "PBEsol": {"mean_conductivity_at_300_K_without_free_carriers_W_per_m_K": {"pure": 17.2, "1e17 per cm³": 17.2, "1e18 per cm³": 16.8, "1e19 per cm³": 14.5, "1e20 per cm³": 8.05, "1e21 per cm³": 2.99}, "defects_per_cm3_that_lower_it_by": {"a tenth": 5.4e+18, "half": 8.4e+19}, "with_1e20_defects_per_cm3": {"fall_at_300_K_percent": 53, "added_thermal_resistivity_at_300_K_m_K_per_kW": 66, "conductivity_at_300_K_with_part_of_the_scattering_W_per_m_K": {"the change of the bonds alone, as if the guest had no mass": 8.08}, "other_conductivities_W_per_m_K": {"along a, at 300 K": {"pure": 12.5, "with_defects": 6.36}, "along b, at 300 K": {"pure": 22.4, "with_defects": 9.97}, "across a and b, at 300 K": {"pure": 16.8, "with_defects": 7.84}, "at 200 K": {"pure": 29.1, "with_defects": 10.2}, "at 400 K": {"pure": 12.3, "with_defects": 6.76}, "at 600 K": {"pure": 7.93, "with_defects": 5.18}, "with boundaries that limit free paths to 20 nm, at 300 K": {"pure": 5.83, "with_defects": 3.77}, "with boundaries that limit free paths to 100 nm, at 300 K": {"pure": 9.48, "with_defects": 4.97}, "with boundaries that limit free paths to 1000 nm, at 300 K": {"pure": 13.8, "with_defects": 6.16}}, "below_which_half_of_the_heat_is_carried_by_relaxation_times_at_300_K": {"frequency_THz": {"pure": 2.2}, "free_path_nm": {"pure": 72}}, "mean_scattering_rates_of_phonons_at_300_K_per_ns": {"1 THz": {"by_the_defects": 540, "by_their_bonds_alone": 530, "in_the_pure_crystal": 18}, "1.5 THz": {"by_the_defects": 140, "by_their_bonds_alone": 140, "in_the_pure_crystal": 40}, "2 THz": {"by_the_defects": 170, "by_their_bonds_alone": 160, "in_the_pure_crystal": 70}, "3 THz": {"by_the_defects": 310, "by_their_bonds_alone": 310, "in_the_pure_crystal": 140}, "4 THz": {"by_the_defects": 240, "by_their_bonds_alone": 240, "in_the_pure_crystal": 230}, "6 THz": {"by_the_defects": 270, "by_their_bonds_alone": 270, "in_the_pure_crystal": 350}}}, "lowest_resonance": {"frequency_THz": 1.0}, "the_guest's_neighbours": [{"to": "1 O", "distance_Å": 1.54, "stretching_constant_eV_per_Å2": 30.5}, {"to": "3 O", "distance_Å": 1.57, "stretching_constant_eV_per_Å2": 26.2}], "principal_stiffnesses_against_moving_that_atom_alone_eV_per_Å2": {"P": [52.6, 54.4, 61.3]}}}, "agreement": "At 300 K, 1e20 of these defects per cm³ lower the mean conductivity by 56% in r²SCAN, 57% in HSE06 and 53% in PBEsol. So the methods roughly agree on the added resistivity, whose largest value is 1.24 times the smallest. The lowest resonance is at 0.87 THz in r²SCAN, 0.32 THz in HSE06 and 1.0 THz in PBEsol.", "structure": {"host": {"cell_in_Å": {"r²SCAN": {"a": 12.276, "b": 3.047, "c": 5.822, "β": 103.8}, "HSE06": {"a": 12.285, "b": 3.042, "c": 5.807, "β": 103.736}, "PBEsol": {"a": 12.273, "b": 3.049, "c": 5.811, "β": 103.733}}, "sites_in_r²SCAN": [["Ga", "4i", 0.0907, 0.0, 0.295], ["Ga", "4i", 0.3412, 0.0, 0.1853], ["O", "4i", 0.1647, 0.0, 0.6094], ["O", "4i", 0.1733, 0.0, 0.0629], ["O", "4i", 0.4963, 0.0, 0.7561]], "starting_structure": "a measured one from the Crystallography Open Database"}, "the_guest's_place_in_r²SCAN_as_fractions_of_the_cell": [0.247, 0.999, 0.396], "nearby_atoms_in_r²SCAN_in_Å_from_the_guest_with_x_along_a_and_y_in_the_plane_of_a_and_b": [["P", 0.0, 0.0, 0.0], ["O", -1.11, 0.0, 1.05], ["O", 0.9, -1.26, 0.15], ["O", 0.9, 1.26, 0.14], ["O", -0.54, 0.0, -1.46], ["Ga", 1.65, -1.52, 1.93], ["Ga", 1.65, 1.53, 1.93], ["Ga", -2.49, 0.0, -1.63], ["Ga", 2.35, 0.0, -1.97], ["O", 2.63, 0.0, 2.08], ["Ga", -1.7, -1.59, 2.41], ["Ga", -1.7, 1.59, 2.41], ["O", -2.89, -1.56, -0.79], ["O", -2.89, 1.56, -0.79]]}, "notes": {"on all the methods": ["These values are for this defect alone, spread at random, with no clusters or precipitates. The higher concentrations may be far more than the crystal can dissolve.", "A charged defect comes with free carriers or with other defects that balance its charge, and their own scattering is left out, as is any heat that carriers conduct. For a shallow dopant, the free carriers can scatter more than the dopant does.", "The charge's pull on the ions is included only within the supercell. In 16 tests in r²SCAN, carrying it on to 11 Å by Coulomb's law typically raised the added resistivity by about 10% (from −4 to +21%), so it's probably a little low here, unless other charges screen that pull. The rates at the lowest frequencies typically rose by half, and at most nearly threefold, while some others fell. In 56 more tests it moved the lowest resonance by over 10% in about a tenth, and at most by a factor of two.", "Spin–orbit coupling is left out.", "In r²SCAN, the added resistivity at 1e20 per cm³ changes by 5.3% without the finest mesh of wavevectors, by relaxation times, and by 0.15% if the second neighbours' own force constants come from the strain alone.", "One of the pure crystal's shear moduli can be found from its long waves in two ways, which elasticity requires to agree. As speeds of sound, they differ by 8% in r²SCAN, probably from errors in the supercell's most distant force constants. ", "The pure crystal's own force constants and scattering rates were calculated once beforehand, in 1,291 core-hours, which the runs below leave out.", "VASP prints its BRMIX warning once in a charged cell's first, rough run, since that starts from neutral atoms' density. That one is harmless."], "on r²SCAN": ["One distortion of the atoms around the defect is nearly unstable, with 3.3% of its stiffness in the pure crystal. Small errors in the force constants then matter much, so these values are rough."], "on HSE06": ["An atom beside the defect is held so loosely that it would move by 0.27 Å (root mean square) along its softest direction at 300 K, against 0.09 Å in the pure crystal. Harmonic force constants describe that poorly, so these values are rough."], "on PBEsol": ["One distortion of the atoms around the defect is nearly unstable, with 4.1% of its stiffness in the pure crystal. Small errors in the force constants then matter much, so these values are rough."]}, "run_times": ["r²SCAN relaxation in VASP, 3 runs (91 atoms): 342 to 1,687 s each on 16 vCPUs (AMD EPYC, Intel Xeon).", "r²SCAN force constants in VASP, 8 runs (91 atoms): 1,571 to 2,431 s each on 16 vCPUs (AMD EPYC, Intel Xeon).", "the change in the force constants, and the supercell's stability, 6 runs: 2 to 3 s each on 4 vCPUs (AMD EPYC, Intel Xeon).", "r²SCAN relaxation in VASP, 3 runs (161 atoms): 1,361 to 2,292 s each on 32 vCPUs (AMD EPYC, Intel Xeon).", "r²SCAN force constants in VASP, 24 runs (161 atoms): 1,544 to 4,606 s each on 32 vCPUs (AMD EPYC, Intel Xeon).", "the T-matrix, and the Boltzmann equation in phono3py, 3 runs: 171 to 269 s each on 16 vCPUs (AMD EPYC, Intel Xeon).", "the scattering's phase shifts, for any resonances, 3 runs: 131 to 164 s each on 16 vCPUs (AMD EPYC).", "HSE06 relaxation in VASP, 4 runs (91 atoms): 819 to 2,534 s each on 32 vCPUs (AMD EPYC).", "HSE06 force constants in VASP, 14 runs (91 atoms): 2,428 to 4,253 s each on 32 vCPUs (AMD EPYC, Intel Xeon).", "PBEsol relaxation in VASP (91 atoms): 803 s on 16 vCPUs (AMD EPYC).", "PBEsol force constants in VASP, 2 runs (91 atoms): 2,273 to 3,196 s each on 16 vCPUs (Intel Xeon)."]}